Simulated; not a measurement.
{"formula": "NaH3Se2O6", "space_group": "P2_1/c", "property": "the band gap in LAK, TASK, mTASK or HLE17, semilocal stand-ins for a hybrid", "method": {"name": "a meta-GGA made for gaps, starting from the crystal as relaxed in r²SCAN", "program": "VASP 6.6.1", "settings": {"functional": "mTASK"}, "run_in": "mTASK", "in_general": "Each meta-GGA is self-consistent on the ground state's structure and magnetic order, without spin–orbit coupling. Against measured gaps, our mean signed errors for s–p semiconductors and for insulators over 4.5 eV were: TASK +0.1 and −0.5 eV, mTASK +0.4 and +0.5, LAK −0.2 and −2.4, HLE17 −0.3 and −1.7, and r²SCAN −0.6 and −2.5. All were low for oxides with empty d shells, and TASK averaged −0.7 in oxides and fluorides. VASP gives the levels, and our own scripts find the band edges. Any check in GPAW calls Libxc through a wrapper of our own for LAK and HLE17, and makes some of its PAW files afresh.", "caveats": ["In the real crystal, each H lies in one of two places at random. Here a third of them lie midway between those places, and the rest in one of them."]}, "values": {"band_gap_in_mTASK_in_eV": 5.79, "excess_of_the_least_direct_gap_over_the_band_gap_in_mTASK_in_eV": 0.13}, "structure": {"cell": {"a": 5.804, "b": 4.853, "c": 11.564, "beta": 118.19}, "sites": [["Na", "2a", 0, 0, 0], ["H", "2b", 0.5, 0, 0], ["H", "4e", 0.2774, 0.0424, 0.6653], ["Se", "4e", 0.3274, 0.6195, 0.832], ["O", "4e", 0.1463, 0.7089, 0.1936], ["O", "4e", 0.332, 0.6741, 0.4531], ["O", "4e", 0.3519, 0.2099, 0.6415]], "relaxed_in": "r²SCAN", "starting_structure": "a calculated one from the Materials Cloud three-dimensional crystals database, as copied in the data set Massive Atomic Diversity"}, "notes_on_the_results": {"notes": ["Band gap in mTASK, by VASP, on the structure that r²SCAN gave: 5.79 eV, indirect, from the zone-boundary point k = (0, 0.5, 0.5) to a point near k = (0.5, 0.08, 0). The least direct gap is 5.91 eV, at a point near k = (0.5, 0.19, 0). Here k is in the reciprocal axes of the conventional cell.", "Band gap in r²SCAN itself, by our DFT code in the ground state: 4.75 eV, indirect, from the zone-boundary point k = (0, 0.5, 0.5) to a point near k = (0.5, 0.2, 0)."]}, "run_times": {"this_calculation": ["VASP, mTASK ground state and band-edge search (24 atoms, 36 k-points): 4.4 min on 16 vCPUs (AMD EPYC)."]}}